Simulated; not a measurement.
{"formula": "Sr6AuAs2N", "space_group": "P2_1/c", "property": "Bader charges", "method": {"name": "r²SCAN+rVV10, with Bader's analysis of the density", "program": "our DFT code", "known_error": "In our tests on over 100 crystals, our DFT code's and VASP's mean charges of an element differed by 0.01 e in the median, and by about 0.3 e at most, in perchlorates, where our DFT code's match a calculation with all the electrons."}, "notes": ["Sites are numbered by element in the order of the structure's list, and are given only where an element's atoms differ by 0.05 e or more.", "A Bader charge is not an oxidation state: in a salt it's usually smaller, and in an alloy it also counts how the atoms share the space.", "Our own script averages the atoms' charges, and gives any maximum of the density on a bond between two like atoms of a non-metal or metalloid to those atoms.", "Electrons between the atoms, as in an electride, count as an atom's unless the density has a maximum there.", "The values leave out spin–orbit coupling."], "caution": "The crystal's structure or ground state is in some doubt; see the notes after the results.", "values": {"mean_charges_e": {"Sr": 1.32, "Au": -1.78, "As": -2.06, "N": -2.04}, "charges_of_unlike_sites_e": {"Sr1": 1.35, "Sr2": 1.33, "Sr3": 1.3}, "mean_basin_volumes_Å3": {"Sr": 22.3, "Au": 48.5, "As": 47.9, "N": 23.2}}, "structure": {"cell": {"a": 7.261, "b": 7.983, "c": 12.249, "beta": 121.87}, "sites": [["Sr", "4e", 0.1425, 0.167, 0.4393], ["Sr", "4e", 0.2759, 0.7122, 0.4271], ["Sr", "4e", 0.4206, 0.0547, 0.2729], ["Au", "2a", 0, 0, 0], ["As", "4e", 0.1925, 0.1005, 0.7387], ["N", "2d", 0.5, 0, 0.5]], "relaxed_in": "r²SCAN+rVV10", "starting_structure": "a calculated one from the Alexandria database"}, "ground_state": {"method": "r²SCAN+rVV10", "program": "our DFT code", "energy_above_hull_meV_per_atom": 101, "magnetic_order": "none"}, "notes_on_the_results": {"notes": ["The remaining notes are on the crystal's structure and ground state.", "The ground state's bands, in r²SCAN+rVV10, touch or overlap only slightly, and that functional can close a real gap.", "Spin–orbit coupling takes the ground state's density of states at the Fermi level from 0.13 to 0.10 per eV per atom."]}, "run_times": {"this_property": ["Our DFT code, r²SCAN+rVV10 single point with Bader charges (20 atoms, 168 k-points): 49 s on 16 vCPUs (Intel Xeon)."]}}